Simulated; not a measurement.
{"material": "amorphous SiO₂/largely crystalline HfO₂ with an oxide layer of 50% Sc and 50% Y", "family": "dipole layers between amorphous silica and largely crystalline hafnia", "design": {"dopant": "Y", "codopant": "Sc", "share": 50}, "added_cations_1e14_per_cm2": {"Sc": 3.63, "Y": 3.63}, "method": "Learned potentials made this structure. NEP89 quenched the two films, and PET-MAD relaxed them, and then, with every mass set to 25 u, melted the middle of the stack at 5000 K, held it at 3200 K for 4.5 ps, cooled it to 1400 K in 9 ps and then to 100 K, and relaxed it. r²SCAN at 500 eV (PAW, Γ point, dipole correction) then relaxed it for up to 12 steps, towards 0.12 eV/Å. Atoms tagged 0 stayed where the potentials put them, and those tagged 2 moved as one body. The undoped stacks' and crystalline oxides' values were calculated beforehand in the DFT code, with the same PAW files. A threshold shift is the vacuum step of a blank, which is the same stack with a layer of HfO₂, less this stack's.", "check_against_measurements": "This method missed its check: for six elements, differences between mean shifts were 0.32 V off, where 0.25 was allowed and predicting no change gives 0.44. That supports a large change's direction, and not its size. The other quantities are unchecked. Measured with Sc alone, in other stacks: −0.05 V for a whole film of its oxide, with fixed charge taken out (Adachi et al., ECS Transactions 11(4), 157, 2007). Measured with Y alone, in other stacks: −0.14 V for 0.1 nm of its oxide, and −0.22 V for 0.7 nm (Zheng et al., IEEE Transactions on Electron Devices, 2022).", "limits": "There is no silicon channel, gate metal or fixed charge, and the layer was put at the interface by hand. The potentials have no explicit long-range electrostatics. PET-MAD's energies favour large dipoles more than r²SCAN's do, so it probably exaggerates differences between layers. The slab's free faces can set its gap. The melt's height is fixed by an assumed volume for each oxide, which the added thickness mostly repeats.", "note": "This is one small glass. Its step scatters from glass to glass by 0.6 to 1.2 V, depending on the layer, so only the mean of many is a prediction. A state's shares are as the DFT code divides it among the atoms, and another division would give other shares.", "zero_of_the_shifts": "The blank only adds HfO₂ to HfO₂, which should shift nothing, yet its vacuum step lies 0.26 ± 0.05 V from that of the stack with no layer, for an unknown cause. So the zero of these shifts is unsure by about that much, and those from the blank were mostly more negative than the measured ones.", "threshold_shift_of_all_cells_V": {"mean": -0.287, "standard_error": 0.081, "cells": 128, "mean_from_the_stack_with_no_layer": -0.023}, "r2SCAN": {"vacuum_step_hafnia_less_silica_eV": -2.049, "slab_gap_eV": 4.02, "highest_filled_state_shares": {"O": 0.94, "Si": 0.03, "Hf": 0.0, "Y": 0.01, "Sc": 0.02}, "lowest_empty_state_shares": {"O": 0.39, "Si": 0.0, "Hf": 0.6, "Y": 0.0, "Sc": 0.0}, "threshold_shift_V": 0.405, "largest_force_left_eV_per_angstrom": 0.107, "dopants": {"Sc": {"effective_coordination_number": 4.55, "oxygen_bond_angstrom": 2.049, "share_of_its_oxygens_on_Si": 0.42, "share_of_its_oxygens_on_Hf": 0.58}, "Y": {"effective_coordination_number": 4.87, "oxygen_bond_angstrom": 2.249, "share_of_its_oxygens_on_Si": 0.48, "share_of_its_oxygens_on_Hf": 0.57}}, "Si_O_Si_bridges": 40, "oxygens_on_one_Si": 16, "O_O_bonds": 0}, "structure_from_the_learned_potentials": {"cell_angstrom": [10.5, 10.5, 29.0], "elements": "O Si Si O O Si Si O O Si O O Si O O O O O Si O O O O O O O O O Si O O Si O O O Si Si O O O Si O O O Si O O Si O O Si Si Si O Si O O O O Si O O Si Si Si O Si Si O O O O O O Hf O Hf Hf O O O O Hf Hf O Hf O O O O O O Hf Hf O O Hf Hf O O Hf O O Hf Hf O O O O Hf Hf O O Hf O O Hf O O O O O Hf O O Hf O Hf O Hf O O O O Hf O O O Hf O O O O Hf O O O Y O O Y Sc Y Y Sc O O O Sc O O O Sc O", "tags": "01110100000101101000111101010101000000001111011110100011100101011101100111221122212122111222121122112212222111121121112212121211122222121122112111111111111111111111", "positions_angstrom": [[0.079, 10.281, 7.669], [3.446, 3.389, 14.61], [6.436, 4.417, 11.493], [1.182, 3.299, 9.757], [1.404, 2.57, 7.465], [6.516, 2.858, 9.094], [5.028, 10.358, 7.033], [2.867, 2.865, 5.355], [10.083, 4.404, 7.688], [9.795, 4.608, 6.077], [2.537, 8.238, 8.437], [7.684, 5.226, 11.992], [1.362, 2.436, 5.843], [8.744, 8.702, 12.174], [4.449, 10.279, 11.078], [9.0, 10.304, 5.51], [4.063, 7.573, 11.37], [5.268, 10.115, 8.612], [1.043, 3.939, 8.265], [8.203, 4.44, 5.726], [8.498, 9.572, 9.668], [5.075, 5.143, 11.946], [6.524, 2.829, 12.108], [0.725, 8.936, 10.17], [4.459, 1.349, 6.729], [7.269, 0.366, 11.747], [0.972, 0.906, 5.453], [0.471, 7.245, 12.457], [0.024, 10.211, 6.031], [1.306, 1.607, 11.742], [4.045, 9.175, 6.5], [4.323, 0.601, 9.657], [6.815, 3.069, 7.509], [0.403, 8.743, 5.51], [2.076, 5.134, 7.87], [9.358, 0.05, 8.721], [3.682, 5.298, 8.092], [0.218, 3.483, 5.316], [10.279, 6.094, 5.627], [7.656, 1.917, 5.39], [3.902, 5.951, 11.211], [0.546, 9.725, 13.933], [10.006, 1.708, 17.527], [2.725, 0.995, 9.534], [0.621, 7.326, 6.25], [3.908, 5.506, 9.666], [3.167, 3.404, 16.246], [5.025, 8.836, 11.629], [6.439, 8.515, 10.897], [2.228, 7.192, 6.039], [1.018, 5.954, 11.632], [4.264, 2.882, 6.201], [7.805, 0.562, 6.255], [8.265, 0.832, 7.8], [7.795, 1.933, 11.486], [5.19, 1.98, 9.515], [6.369, 4.275, 9.86], [6.435, 10.212, 6.251], [4.238, 3.925, 7.458], [9.194, 5.355, 16.332], [4.31, 6.599, 7.338], [1.059, 6.371, 10.042], [3.308, 7.849, 7.048], [1.278, 1.662, 10.132], [1.115, 7.775, 9.155], [7.78, 2.176, 9.89], [7.058, 3.302, 5.938], [7.768, 9.397, 11.104], [2.552, 5.543, 11.985], [5.545, 3.432, 5.321], [0.199, 7.421, 7.835], [1.929, 1.003, 16.342], [7.768, 4.436, 16.166], [4.46, 3.815, 19.997], [4.252, 3.818, 22.158], [0.37, 3.821, 23.632], [8.368, 8.156, 18.2], [3.488, 3.838, 18.164], [5.667, 5.573, 21.675], [3.138, 5.568, 21.87], [2.812, 0.317, 23.68], [9.038, 6.343, 17.606], [6.915, 2.067, 23.258], [8.498, 2.473, 16.431], [8.389, 5.569, 21.87], [6.916, 9.067, 23.258], [10.256, 4.294, 16.97], [4.531, 4.598, 14.53], [4.606, 7.05, 16.248], [8.061, 7.317, 23.682], [5.621, 3.821, 23.63], [5.665, 2.071, 21.673], [5.879, 2.172, 19.542], [1.667, 9.066, 23.26], [4.415, 7.257, 19.843], [7.351, 1.178, 15.425], [1.666, 5.567, 23.26], [4.253, 7.318, 22.159], [1.726, 7.599, 19.36], [2.462, 5.586, 18.029], [1.666, 2.067, 23.258], [0.37, 0.321, 23.631], [4.878, 0.343, 20.103], [9.504, 3.818, 22.158], [9.502, 7.32, 22.158], [0.37, 7.323, 23.634], [0.416, 2.072, 21.674], [1.702, 2.98, 18.416], [7.289, 8.817, 16.454], [3.267, 7.458, 17.995], [6.019, 5.43, 19.615], [3.139, 9.067, 21.87], [4.662, 9.312, 17.968], [5.761, 5.438, 15.756], [8.062, 0.317, 23.681], [9.966, 3.761, 19.989], [6.451, 0.083, 16.981], [6.906, 7.211, 19.292], [2.811, 7.315, 23.683], [3.138, 2.07, 21.869], [9.61, 7.544, 19.927], [8.388, 9.069, 21.87], [5.654, 8.964, 19.66], [2.812, 3.817, 23.684], [1.736, 0.325, 19.226], [9.502, 0.319, 22.157], [7.242, 9.8, 18.829], [0.227, 1.968, 19.463], [9.735, 0.308, 20.092], [4.251, 0.319, 22.157], [5.62, 0.322, 23.631], [0.417, 5.573, 21.676], [8.388, 2.069, 21.868], [5.62, 7.321, 23.634], [0.553, 9.19, 19.568], [0.417, 9.071, 21.674], [0.028, 4.792, 12.165], [5.116, 10.295, 15.553], [6.917, 5.567, 23.26], [5.667, 9.071, 21.675], [5.28, 4.967, 17.757], [7.054, 3.829, 19.75], [8.062, 3.817, 23.682], [1.084, 2.81, 16.248], [10.312, 1.011, 9.703], [5.32, 9.136, 13.202], [2.284, 8.908, 17.06], [8.872, 6.526, 13.092], [9.088, 2.164, 12.321], [10.0, 2.442, 15.011], [5.737, 0.876, 13.708], [3.149, 0.294, 17.784], [0.631, 9.844, 15.961], [0.327, 5.676, 19.209], [0.304, 2.899, 12.908], [10.028, 9.164, 17.796], [1.835, 3.448, 14.291], [6.744, 6.694, 14.611], [5.671, 8.336, 15.104], [4.121, 2.103, 13.982], [7.171, 1.794, 17.95], [4.497, 1.93, 18.054], [0.277, 9.215, 12.118], [9.637, 6.058, 15.007]]}, "structure_after_r2SCAN": {"cell_angstrom": [10.5, 10.5, 29.0], "elements": "O Si Si O O Si Si O O Si O O Si O O O O O Si O O O O O O O O O Si O O Si O O O Si Si O O O Si O O O Si O O Si O O Si Si Si O Si O O O O Si O O Si Si Si O Si Si O O O O O O Hf O Hf Hf O O O O Hf Hf O Hf O O O O O O Hf Hf O O Hf Hf O O Hf O O Hf Hf O O O O Hf Hf O O Hf O O Hf O O O O O Hf O O Hf O Hf O Hf O O O O Hf O O O Hf O O O O Hf O O O Y O O Y Sc Y Y Sc O O O Sc O O O Sc O", "tags": "01110100000101101000111101010101000000001111011110100011100101011101100111221122212122111222121122112212222111121121112212121211122222121122112111111111111111111111", "positions_angstrom": [[0.079, 10.281, 7.669], [3.654, 3.598, 14.492], [6.551, 4.518, 11.453], [1.186, 3.298, 9.759], [1.404, 2.57, 7.465], [6.563, 2.897, 9.094], [5.028, 10.358, 7.033], [2.867, 2.865, 5.355], [10.083, 4.404, 7.688], [9.795, 4.608, 6.077], [2.537, 8.238, 8.437], [7.797, 5.331, 11.952], [1.362, 2.436, 5.843], [8.857, 8.849, 12.204], [4.522, 10.35, 11.076], [9.0, 10.304, 5.51], [4.135, 7.652, 11.323], [5.268, 10.115, 8.612], [1.043, 3.939, 8.265], [8.203, 4.44, 5.726], [8.508, 9.573, 9.664], [5.184, 5.237, 11.897], [6.661, 2.932, 12.085], [0.715, 8.978, 10.111], [4.459, 1.349, 6.729], [7.367, 0.462, 11.728], [0.972, 0.906, 5.453], [0.581, 7.376, 12.434], [0.024, 10.211, 6.031], [1.369, 1.567, 11.707], [4.045, 9.175, 6.5], [4.367, 0.64, 9.642], [6.815, 3.069, 7.509], [0.403, 8.743, 5.51], [2.076, 5.134, 7.87], [9.358, 0.05, 8.721], [3.682, 5.298, 8.092], [0.218, 3.483, 5.316], [10.279, 6.094, 5.627], [7.656, 1.917, 5.39], [3.987, 6.024, 11.181], [0.822, 9.895, 13.82], [10.27, 1.955, 17.43], [2.769, 1.019, 9.502], [0.621, 7.326, 6.25], [3.931, 5.513, 9.66], [3.393, 3.636, 16.133], [5.085, 8.911, 11.632], [6.522, 8.57, 10.963], [2.228, 7.192, 6.039], [1.115, 6.059, 11.653], [4.264, 2.882, 6.201], [7.805, 0.562, 6.255], [8.265, 0.832, 7.8], [7.916, 2.024, 11.449], [5.251, 2.008, 9.526], [6.446, 4.331, 9.83], [6.435, 10.212, 6.251], [4.238, 3.925, 7.458], [9.429, 5.573, 16.246], [4.31, 6.599, 7.338], [1.108, 6.407, 10.051], [3.308, 7.849, 7.048], [1.307, 1.654, 10.098], [1.12, 7.788, 9.141], [7.861, 2.243, 9.857], [7.058, 3.302, 5.938], [7.84, 9.471, 11.128], [2.651, 5.648, 11.997], [5.545, 3.432, 5.321], [0.199, 7.421, 7.835], [2.188, 1.199, 16.228], [8.023, 4.636, 16.029], [4.761, 4.053, 19.881], [4.596, 4.06, 22.046], [0.714, 4.063, 23.52], [8.668, 8.362, 18.085], [3.764, 4.051, 18.05], [6.011, 5.815, 21.563], [3.481, 5.81, 21.758], [3.155, 0.559, 23.569], [9.264, 6.497, 17.566], [7.259, 2.309, 23.146], [8.753, 2.674, 16.309], [8.733, 5.81, 21.758], [7.26, 9.309, 23.146], [10.516, 4.503, 16.804], [4.761, 4.789, 14.43], [4.873, 7.218, 16.187], [8.405, 7.558, 23.57], [5.964, 4.063, 23.518], [6.008, 2.313, 21.561], [6.172, 2.405, 19.423], [2.01, 9.308, 23.148], [4.736, 7.481, 19.75], [7.582, 1.383, 15.317], [2.01, 5.809, 23.149], [4.597, 7.56, 22.047], [2.047, 7.846, 19.276], [2.751, 5.808, 17.959], [2.01, 2.309, 23.146], [0.714, 0.563, 23.52], [5.216, 0.581, 19.989], [9.847, 4.06, 22.046], [9.846, 7.562, 22.046], [0.713, 7.564, 23.522], [0.759, 2.314, 21.563], [1.982, 3.208, 18.303], [7.557, 9.012, 16.352], [3.572, 7.675, 17.926], [6.325, 5.653, 19.497], [3.482, 9.309, 21.758], [4.97, 9.519, 17.886], [6.007, 5.614, 15.645], [8.405, 0.559, 23.569], [10.287, 4.001, 19.887], [6.742, 0.287, 16.876], [7.213, 7.438, 19.202], [3.155, 7.557, 23.571], [3.482, 2.312, 21.757], [9.924, 7.793, 19.817], [8.732, 9.311, 21.758], [5.982, 9.186, 19.555], [3.156, 4.059, 23.572], [2.038, 0.555, 19.096], [9.846, 0.561, 22.045], [7.57, 10.012, 18.717], [0.522, 2.2, 19.344], [10.049, 0.536, 19.979], [4.595, 0.561, 22.045], [5.963, 0.564, 23.519], [0.761, 5.814, 21.564], [8.732, 2.311, 21.756], [5.963, 7.563, 23.522], [0.855, 9.428, 19.451], [0.76, 9.313, 21.562], [0.136, 4.898, 12.2], [5.345, 10.495, 15.51], [7.26, 5.809, 23.148], [6.01, 9.313, 21.563], [5.578, 5.156, 17.642], [7.355, 4.06, 19.648], [8.406, 4.059, 23.571], [1.337, 2.999, 16.138], [10.324, 1.008, 9.706], [5.371, 9.251, 13.199], [2.614, 9.111, 16.951], [8.976, 6.671, 13.046], [9.221, 2.251, 12.264], [10.245, 2.582, 14.896], [5.863, 1.014, 13.624], [3.443, 0.503, 17.641], [0.95, 9.988, 15.826], [0.635, 5.91, 19.112], [0.453, 2.974, 12.846], [10.339, 9.349, 17.669], [2.044, 3.622, 14.177], [6.964, 6.894, 14.52], [5.893, 8.517, 15.058], [4.298, 2.288, 13.884], [7.452, 2.008, 17.843], [4.772, 2.154, 17.938], [0.397, 9.357, 12.055], [9.836, 6.382, 14.971]]}, "run_times": ["melt and quench of 2 cells with the learned potential PET-MAD, 64 runs (164 atoms): 2,066 to 5,312 s each on 4 vCPUs (AMD EPYC, Intel Xeon).", "r²SCAN relaxation, 128 runs (164 atoms): 88 to 698 s each on 16 vCPUs (AMD EPYC, Intel Xeon).", "HSE06 single point, 4 runs (164 atoms): 453 to 908 s each on 16 vCPUs (AMD EPYC, Intel Xeon)."]}